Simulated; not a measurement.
{"formula": "MgB2C2", "space_group": "Cmce", "property": "point defect", "of": {"defect": "V on Mg's site", "site": ["Mg", "8d", 0.1523, 0, 0]}, "method": {"name": "r²SCAN supercell at one k-point, searched from several starting structures in PBEsol, corrected for its size, and set against HSE06's band edges", "program": "VASP 6.6.1, with our DFT code for the band edges and the permittivity, and pydefect 0.10.1 for the correction", "known_error": "Twenty-nine levels of Ti to Cu, nearly all in tetrahedral semiconductors, were 0.2 eV from measured ones on average, but both in gaps of over 3.5 eV were 0.8 too high; formation energies were 0.5 eV off for Schottky and Frenkel pairs, nearly all in halides, and a like calculation of neutral oxygen vacancies was 0.8 eV off."}, "notes": ["The remaining notes are on the crystal's structure and ground state.", "The gap in r²SCAN is typically 20 to 30% too narrow, by our tests."], "caution": "Some of these results are doubtful; see the notes after them.", "values": {"host_band_gap_eV": 1.89, "stable_charges": [2, 1, 0, -1], "transition_levels": [{"charges": "+2/+1", "above_valence_band_eV": 0.0, "below_conduction_band_eV": 1.89}, {"charges": "+1/0", "above_valence_band_eV": 0.46, "below_conduction_band_eV": 1.43}, {"charges": "0/-1", "above_valence_band_eV": 1.86, "below_conduction_band_eV": 0.03}], "formation_energy_with_fermi_level_at_valence_band_top_eV": {"+3": 1.32, "+2": 0.68, "+1": 0.68, "0": 1.14, "-1": 3.0, "-2": 5.19}, "formation_energy_with_fermi_level_in_mid_gap_eV": 1.14, "growth_for_these_energies": {"favours_the_defect": "most", "chemical_potentials_from_elements_at_0_K_eV": {"V": -1.51, "Mg": -0.32}, "in_equilibrium_with": ["elemental C", "solid VB₂ from the Materials Project"]}, "unpaired_electrons": {"+2": 1, "+1": 2, "0": 3, "-1": 2}, "capture_of_a_carrier": {"charge_before": 1, "captures": "electron", "zero_phonon_line_eV": 1.43, "relaxation_energy_eV": 0.19, "mean_phonon_energy_meV": 77, "huang_rhys_factor": 2.4, "classical_barrier_to_nonradiative_capture_eV": 2.07, "emission_peak_if_radiative_eV": 1.24, "emission_width_at_300_K_eV": 0.3}}, "structure": {"cell": {"a": 10.881, "b": 9.429, "c": 7.413}, "sites": [["Mg", "8d", 0.1523, 0, 0], ["Mg", "8f", 0, 0.221, 0.4893], ["B", "8e", 0.25, 0.0941, 0.25], ["B", "8f", 0, 0.0883, 0.2242], ["B", "16g", 0.1278, 0.1592, 0.7448], ["C", "8e", 0.25, 0.4267, 0.25], ["C", "8f", 0, 0.0795, 0.7696], ["C", "16g", 0.1245, 0.1746, 0.2238]], "relaxed_in": "r²SCAN", "starting_structure": "a calculated one from the Materials Project"}, "ground_state": {"method": "r²SCAN", "program": "our DFT code", "energy_above_hull_meV_per_atom": 0, "magnetic_order": "none"}, "notes_on_the_results": {"notes": ["Charges from +3 to −3 were calculated, in a supercell of 120 atoms whose images lie 10.3 Å apart. There, at one mean-value k-point, away from Γ, VASP relaxed 37 defect structures with PBEsol, and then, with r²SCAN, the best at each charge that the defect held. A relaxation stops, often at its first step in the second functional, once it is predicted to gain under 4 meV more in the first or 8 meV in the second, and that gain is counted. One that runs out of steps may have up to 50 meV left. The size correction (after Kumagai and Oba) uses a static permittivity of 9.4 to 14.5 by axis. Of two sites it is on the one that is lowest at a charge of +3, by 0.64 eV in PBEsol. Its other charges were started only there, and on another site its levels may differ.", "Aligned by the mean electrostatic potential, HSE06's valence-band top lies 0.53 eV below r²SCAN's, and its conduction-band bottom 0.06 eV above r²SCAN's, whose gap is 1.31 eV with the supercell's settings. Unless it is said below, a deep level stays put while those edges move, so its depth changes by that edge's shift.", "At a charge of +2, with one unpaired electron and 70% of the atoms' spin on one V, it has 6 C at 2.17 to 2.32 Å and 6 B at 2.31 to 2.37 Å, where Mg had 6 C at 2.25 to 2.49 Å and 6 B at 2.31 to 2.49 Å. At a charge of +1, with two unpaired electrons and 85% of the atoms' spin on one V, it has 6 C at 2.23 to 2.36 Å and 6 B at 2.33 to 2.40 Å, where Mg had 6 C at 2.25 to 2.49 Å and 6 B at 2.31 to 2.49 Å. At a charge of 0, with three unpaired electrons and 86% of the atoms' spin on one V, it has 6 C at 2.29 to 2.37 Å and 6 B at 2.35 to 2.41 Å, where Mg had 6 C at 2.25 to 2.49 Å and 6 B at 2.31 to 2.49 Å. At a charge of −1, with two unpaired electrons and 84% of the atoms' spin on one V, it has 6 C at 2.30 to 2.39 Å and 6 B at 2.33 to 2.40 Å, where Mg had 6 C at 2.25 to 2.49 Å and 6 B at 2.31 to 2.49 Å.", "At a charge of +1 the defect can capture an electron from the conduction-band bottom, which frees 1.43 eV. The atoms then move, by 0.7 amu^½ Å in mass-weighted distance, and give 0.19 eV to phonons, so the emission peaks at 1.24 eV. Of that relaxation, 0.07 eV is the correction for the cell's size, mostly for the ions' polarisation beyond it. The motion and its forces are only those within the cell. By the forces that set off that motion, the phonons' mean energy is 77 meV, and so the Huang–Rhys factor is 2.4. That makes the band 0.28 eV wide at half its height in the cold, and 0.30 eV at 300 K. The two states' parabolas cross 2.1 eV up, which is the classical barrier to capture without light. Any error in HSE06's gap passes into these energies. Stiff modes rule the phonons' mean energy, so the Huang–Rhys factor is a lower bound. This isn't the light of a transition within V's own d or f shells, which wasn't calculated. In our tests in GaN, this method's emission peaks were 0.15 to 0.9 eV too low.", "Where V has a partly filled d or f shell, its levels are less sure, since r²SCAN misplaces such a shell. That near the valence-band top, and at so high a charge, (+2/+1) may not lie in the gap at all, given the error of the correction for the cell's size.", "With the Fermi level at the valence-band top, the formation energy is 8.24 eV at a charge of −3. By these runs that charge is never stable, and in a larger cell the defect may not keep it.", "At a charge of +3 and −2, where it isn't stable, the last carriers may be the band's own, which only so small a cell holds near the defect. The level (+2/+1) lies inside r²SCAN's own valence band, and would leave the gap if it moved with that edge to HSE06's. The level (+1/0) lies inside r²SCAN's own valence band, and would leave the gap if it moved with that edge to HSE06's. The level (0/−1) lies inside r²SCAN's own conduction band, and would leave the gap if it moved with that edge to HSE06's. The level (0/−1) lies so near the conduction-band bottom that the charge −1 may not be stable. Only the nearest neighbours are listed, so longer bonds may be left out."]}, "run_times": {"this_property": ["Our DFT code, r²SCAN single point (40 atoms, 32 k-points): 12 s on 4 vCPUs (AMD EPYC).", "Our DFT code, HSE06 single point with band energies (40 atoms, 48 k-points, bands at 3 k-points): 4.1 min on 16 vCPUs (AMD EPYC).", "Our DFT code, r²SCAN single point with band energies (40 atoms, 48 k-points, bands at 4 k-points): 7 s on 16 vCPUs (AMD EPYC).", "Our DFT code, r²SCAN DFPT Γ-point phonons, permittivity and Born charges with their ground state (40 atoms, 72 k-points, further k-points of its own for the field's response): 3.1 min on 16 vCPUs (AMD EPYC).", "pydefect, finite-size charge corrections, 40 runs: 2 to 5 s each on 4 vCPUs, summing to 2.0 min.", "Its runs, timed or not, include those on the perfect crystal, and any on an element, but not those behind its hull of competing phases."]}}